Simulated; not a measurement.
{"formula": "TiNi2ZnAl4", "space_group": "I4/mmm", "property": "optical response and colour of a metal", "method": {"name": "r²SCAN", "program": "dft", "known_error": "In our tests on 21 metals, its reflectance near 633 nm missed the measured one by 4 percentage points in the median, but by 19 to 28 in copper, TiN and AuAl₂, and in an earlier test by 38 in VN."}, "notes": ["The spectrum is that of independent particles, without local fields or spin–orbit coupling. The free electrons' damping isn't calculated, but taken as 0.1 eV. The transitions between bands are smeared by 0.1 eV, and their lifetimes, which would smooth peaks and dips, are left out.", "A reflectance is a flat surface's at normal incidence, and the colour is that of its mirror reflection in daylight. They and ε are means over polarisations. The film is free-standing and has that mean ε, and the sunlight is AM1.5G. The sphere is far smaller than the wavelength, and a value for a range is a mean over photon energy.", "The lowest plasmon is taken as the first energy at which ε₁ rises through zero with an ε₂ under 2, or under 5 if that zero is sharp. The strongest peak of energy loss can lie far higher. Over 8 eV ε₁ often grazes zero, so the plasmon can be many eV wide, and another zero could have counted. Its energy hasn't been tested against measurement."], "values": {"unscreened_plasma_energy_of_free_electrons_eV": 3.86, "least_unscreened_plasma_energy_over_polarisations_eV": 3.23, "polarisation_of_plasmon_and_onset": "across c", "lowest_plasmon_eV": 16.99, "interband_onset_eV": null, "reflectance_percent": {"450 nm": 48, "550 nm": 49, "633 nm": 50, "650 nm": 51}, "permittivity_at_633_nm": {"ε1": 4.1, "ε2": 19}, "interband_ε2": {"0.5 eV": 39, "0.75 eV": 39, "1 eV": 25, "1.25 eV": 24, "1.5 eV": 22, "2 eV": 18, "3 eV": 19, "5 eV": 11}, "colour_CIELAB": {"L*": 75, "a*": 0, "b*": 1, "C*": 1}, "sunlight_absorbed_by_an_opaque_piece_percent": 46, "daylight_through_a_10_nm_film_percent": 24, "width_of_hyperbolic_range_eV": 0.0, "absorption_of_a_small_sphere_in_water_um2_per_um3": {"400 to 700 nm": 12, "700 to 1350 nm": 5.6}, "mean_interband_ε2_from_800_to_2500_nm": 29}, "structure": {"cell": {"a": 3.912, "c": 14.135}, "sites": [["Ti", "2a", 0, 0, 0], ["Ni", "4e", 0, 0, 0.2395], ["Zn", "2b", 0, 0, 0.5], ["Al", "8g", 0, 0.5, 0.1413]], "relaxed_in": "r²SCAN", "starting_structure": "a calculated one, made by putting other elements into a structure from the Materials Project or the Crystallography Open Database and relaxing it with the learned potential PET-OMat"}, "ground_state": {"method": "r²SCAN", "program": "dft", "energy_above_hull_meV_per_atom": 31, "magnetic_order": "none"}, "notes_on_the_results": {"notes": ["The free electrons' plasma energy is 3.86 eV (4.1 across c and 3.2 along c). The plasmon is given for light polarised across c, where the crystal conducts best. That polarisation's ε₁ first rises through zero at 1.04 eV, but with an ε₂ of 20 that is too damped to count as a plasmon. The lowest zero that is sharp, or has little loss, is the plasmon at 16.99 eV.", "For light polarised across c, the ε₂ of the transitions between bands is already over 1 at 0.3 eV, the lowest energy that is looked at, so no onset is given. A clear window, in which it stays under 1 just above the plasmon, is looked for only where the plasmon lies under 5 eV.", "The absorption of a small sphere of it in water has no strong, clear peak between 0.5 and 5 eV, but rises to 49 μm² per μm³ by 5 eV. The sphere's plasmon needs ε₁ near −3.5 and a small ε₂.", "From 2.99 eV to 4.37 eV, ε₁ is negative for one polarisation and positive for another, and that is the widest of several such stretches. But to count as hyperbolic it has to be larger in size than ε₂ in both, and no such range is 0.05 eV wide. Within that stretch it comes nearest at 3.96 eV, where ε is 2.6 + 14i across c and −4.9 + 14i along c."]}, "run_times": {"this_property": ["r²SCAN single point with independent-particle optics (8 atoms, 512 k-points, 88 bands, k·p interpolation between the k-points): 37 s on 4 vCPUs (AMD EPYC)."]}}